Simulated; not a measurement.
{"formula": "Na3NbBr7", "space_group": "Cm", "property": "relaxed structure and formation energy", "method": {"name": "r²SCAN+rVV10", "program": "dft"}, "notes": ["A learned potential took the relaxation's first steps, and DFT finished it. No distortion of lower symmetry was looked for, except any that an order of spins or orbitals brings, so the crystal may be unstable against one.", "The hull is built from a list of measured and predicted phases of these elements, in the same method. Most of those were relaxed by a learned potential and then loosely by DFT, which in a few left the potential's cell as it was.", "In our tests the cohesive energies of 22 transition metals missed by 0.4 eV per atom on average, and a compound carries its elements' errors in proportion.", "A label such as Na1 counts that element's sites, in the structure's order.", "The formation energy is relative to bcc Na, bcc Nb and solid Br₂.", "Our list of phases has no other structure of this formula, so none was compared.", "Its gap is called direct or indirect in the zone of the magnetic cell, which is twice as large as the crystal's primitive cell and folds its bands.", "Without a U, the gap in r²SCAN+rVV10 of a compound with moments on an open d shell can be several times too narrow.", "r²SCAN+rVV10 can choose the wrong magnetic order, or give one to a crystal that really has none."], "caution": "Some of these results are doubtful; see the notes after them.", "values": {"formation_energy_eV_per_atom": -1.37, "energy_above_hull_meV_per_atom": 93, "cohesive_energy_eV_per_atom": 3.24, "band_gap_eV": 0.47, "gap_is_direct": false, "least_direct_gap_eV": 0.57, "density_g_per_cm3": 3.28, "volume_Å3_per_atom": 33.16, "magnetic_order": "antiferromagnetic", "kind_of_order_is_decided_in_this_method": false, "net_moment_μB_per_formula_unit": 0.0, "dimensions_of_bonding": 3, "is_polar": true, "nearest_neighbours_Å": {"Nb–Br": 2.55, "Na–Br": 2.73}, "neighbours": {"Na1": "6 Br at 2.77 to 3.15 Å", "Na2": "5 Br at 2.73 to 2.94 Å", "Nb": "6 Br at 2.55 to 2.67 Å [NbBr₆ octahedron]", "Br1": "3 Na (2 at 2.73 and 1 at 2.77 Å)", "Br2, Br4 and Br5": "1 Nb at 2.55 to 2.59 Å and 2 Na at 2.92 to 3.15 Å", "Br3": "1 Nb at 2.67 Å and 3 Na (2 at 2.89 and 1 at 2.98 Å)"}, "shortest_distances_of_other_pairs_Å": {"Na–Nb": 3.81}, "lowest_mixture_of_other_formulas": [{"formula": "NaBr", "space_group": "Fm-3m", "share_of_atoms": 0.545, "formation_energy_eV_per_atom": -1.8, "structure_is_from": "the Materials Project"}, {"formula": "NbBr4", "space_group": "C2/m", "share_of_atoms": 0.455, "formation_energy_eV_per_atom": -1.057, "structure_is_from": "the Materials Project"}], "energy_above_that_mixture_meV_per_atom": 93}, "structure": {"cell": {"a": 11.714, "b": 8.87, "c": 7.043, "beta": 94.53}, "sites": [["Na", "2a", 0, 0, 0], ["Na", "4b", 0.1814, 0.2699, 0.4773], ["Nb", "2a", 0.6744, 0, 0.9821], ["Br", "2a", 0.0816, 0, 0.3795], ["Br", "2a", 0.5446, 0, 0.2623], ["Br", "2a", 0.8091, 0, 0.6934], ["Br", "4b", 0.0467, 0.296, 0.8084], ["Br", "4b", 0.3028, 0.2924, 0.1324]], "relaxed_in": "r²SCAN+rVV10", "before_relaxation": {"source": "a calculated one from the Alexandria database", "space_group": "Cm", "cell": {"a": 12.127, "b": 9.281, "c": 7.171, "beta": 97.5}, "sites": [["Na", "2a", 0, 0, 0], ["Na", "4b", 0.1814, 0.2728, 0.4706], ["Nb", "2a", 0.6773, 0, 0.9764], ["Br", "2a", 0.105, 0, 0.3701], ["Br", "2a", 0.5526, 0, 0.2448], ["Br", "2a", 0.8055, 0, 0.6963], ["Br", "4b", 0.0527, 0.3014, 0.7997], ["Br", "4b", 0.3066, 0.3037, 0.1369]]}}, "notes_on_the_results": {"notes": ["Through its 6 Br, Na1 shares a face with 1 Nb, and corners with 8 Na (Na–Br–Na 111 to 135°) and 2 Nb. Through its 5 Br, Na2 shares edges with 1 Na and 2 Nb, and corners with 5 Na (Na–Br–Na 111 to 135°). Through its 6 Br, Nb shares a face with 1 Na, edges with 4 Na, and corners with 2 Na.", "The magnetic order is undecided, since the lowest states are too close to rank with confidence. The spins lie 7.0 Å or more apart and hardly couple, so they would be paramagnetic at all but the lowest temperatures.", "The gap depends on the order: in r²SCAN+rVV10 and on the same k-points, another state, with a net moment of 1.0 μB per formula unit, has a gap that is 0.14 eV narrower."], "on_the_method": {"known_error": "On compounds with a large volume per atom in our tests, it missed measured formation enthalpies by 0.06 eV per atom and volumes by 1.7% on average. Its competing phases and elements may have used any of our builds. Put on one zero, their energies agreed within 0.13 meV per atom in nine of ten, but about one magnetic run in fifty ended in another state."}}, "run_times": {"relaxation_and_ground_state": ["The learned potential PET-MAD, first guess at the structure, which DFT may not use (11 atoms): 17 s on 4 vCPUs (AMD EPYC).", "r²SCAN+rVV10 single point, 2 runs (11 atoms): 6 s (50 k-points, light settings) and 12 s (30 k-points, spin-polarised) on 4 vCPUs (AMD EPYC).", "r²SCAN+rVV10 single point, 13 runs (spin-polarised): from 5 s (11 atoms, 50 k-points, light settings) to 69 s (11 atoms, 144 k-points) on 16 vCPUs, summing to 4.0 min.", "r²SCAN+rVV10 relaxation (11 atoms, 50 k-points, spin-polarised, 7 steps): 82 s on 16 vCPUs (Intel Xeon).", "r²SCAN+rVV10 single point with band energies, 2 runs (22 atoms, 72 k-points, spin-polarised): 48 s (bands at 72 k-points) and 68 s (bands at 22 k-points) on 16 vCPUs.", "Together these used 2.0 vCPU-hours."]}}